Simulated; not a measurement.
{"formula": "Ba2Ag2NiO2Se2", "space_group": "I4/mmm", "property": "barrier to an ion's migration", "of": {"ion": "Ag", "charge": 1, "mechanism": "interstitial", "path": "the easiest"}, "method": {"name": "r²SCAN in a supercell, on paths from nudged elastic bands in the learned potential PET-OMat", "program": "The DFT code, with UPET 0.3.1 and ASE 3.30 for the paths", "known_error": "For insulators' own interstitials we have compared only four barriers with measurements, and plain r²SCAN was 0.2 to 0.4 eV too low for F in three fluorites, and 0.06 for Ag in AgBr; none of those tests was on a magnet."}, "notes": ["The barrier is the least energy, above the lowest form of one isolated interstitial, at which the hops that were found join into an endless path. The energy to make the interstitial, its binding to other defects, and zero-point motion are left out.", "The supercell has 72 atoms and repeats every 11.9 Å, with the crystal's lattice held. The interstitial is made by adding Ag⁺, against a uniform background charge, so no polaron goes with it.", "The potential's own figures, the hops' lengths and the size corrections come from structures that the learned potential PET-OMat relaxed and DFT didn't. The potential was trained on PBE, and has no notion of charge.", "Each energy has its own size correction, for the strain between the defect and its periodic copies, which the potential finds in a cell of 288 atoms.", "The search follows a limited number of forms and hops, and can miss a lower path.", "Fixed settings of the search for hops, unless a run says otherwise: BFGS relaxes the defect's forms to 0.015 eV/Å or for 150 steps, whichever comes first. Each hop is first relaxed halfway along, in up to 5 of the roomiest ways past the atoms in between. Only hops that may bear on a barrier, and a few more, get a band, by one of those ways. Another way gets one only if its middle lies below that band's top, so a lower way can be missed. A band starts with 5 to 9 images between its ends, and has springs of 1 eV/Å² and the improved tangent. FIRE moves it to 0.3 eV/Å or for 25 steps, and then, with its top image climbing and looser limits for the others, to 0.04 eV/Å or for 80 steps. A band that passes a resting place is split there. A top image that hasn't settled is then moved on its own, by BFGS. A hop is given up if its ends relax to other places, if over 0.12 eV/Å is left on its top image, or if an atom jumps over 2.2 Å between images. In a larger cell BFGS relaxes each form and saddle to 0.01 eV/Å or for 110 steps, with a saddle kept from moving along its unstable mode, or along its band if none is found. It counts as lost there if its fastest atom's distance to one of its 4 nearest neighbours changes by over 0.3 Å. Any band still running 120 minutes into the search is stopped, and so is any relaxation at 180 minutes.", "Fixed settings of the denser bands in PET-OMat: up to 12 hops that still have no saddle, and may decide the easiest path or the barrier that was asked for, get such bands from two starts, and keep the lower. Those have 7 to 35 images between their ends, whatever number the run has set, and springs of 5 eV/Å². FIRE moves them whole for up to 250 steps, and only then do their top images climb, by BFGS. They are given up 220 minutes into the search, and in this potential the search's other two limits on time are 180 minutes longer than usual.", "Fixed settings of DFT's correction of a hop: it takes up to 10 quasi-Newton steps, which start from the potential's force constants and move no atom over 0.2 Å. They end once the next is predicted to change the energy by under 0.02 eV, or 0.06 after the last that is allowed, and that change is added. A saddle whose first forces reach 0.15 eV/Å (rms) is also tested by a step off it, if any step is left.", "The remaining notes are on the crystal's structure and ground state.", "r²SCAN can choose the wrong magnetic order, or give one to a crystal that really has none."], "caution": "Some of these results are doubtful; see the notes after them.", "structure": {"cell": {"a": 4.218, "c": 20.013}, "sites": [["Ag", "4d", 0, 0.5, 0.25], ["Ba", "4e", 0, 0, 0.4143], ["Ni", "2a", 0, 0, 0], ["O", "4c", 0, 0.5, 0], ["Se", "4e", 0, 0, 0.161]], "relaxed_in": "r²SCAN", "starting_structure": "a calculated one from the Open Quantum Materials Database"}, "values": {"barrier_eV": 0.02, "path_crosses_the_crystal": "along ⟨110⟩, or along a like direction in a separate row", "hops_calculated_in_DFT": [{"between": "form B and form B", "atoms_move_in_step": false, "atoms_move_by_Å": [1.19, 1.12, 0.96, 0.95], "saddle_above_the_lowest_form_eV": 0.02}, {"between": "form B and form A", "atoms_move_by_Å": [1.03, 0.8], "saddle_above_the_lowest_form_eV": 0.03}, {"between": "form B and form A", "length_Å": 0.95, "saddle_above_the_lowest_form_eV": 0.03}, {"between": "form C and form A", "atoms_move_by_Å": [1.27, 0.95], "saddle_above_the_lowest_form_eV": 0.03}], "energy_above_the_lowest_form_eV": {"form C": 0.0, "form B": 0.01, "form A": 0.02}, "size_correction_in_the_barrier_eV": 0.01, "by_the_learned_potential_alone": {"barrier_eV": 0.0, "energies_along_the_limiting_hop_without_size_correction_eV": [0.0, 0.01, 0.01, 0.0, 0.01, 0.02, 0.02]}}, "ground_state": {"method": "r²SCAN", "program": "dft", "energy_above_hull_meV_per_atom": 62, "magnetic_order": "antiferromagnetic"}, "notes_on_the_results": {"notes": ["As the potential relaxes it, without DFT, the interstitial can rest in several forms. Form A is spread out, with 4 Ag atoms off their sites in place of 3, whose sites span 5.97 Å. Form B, which is as low, is spread out, with 3 Ag atoms off their sites in place of 2, whose sites span 2.98 Å. Form C, which is as low, is a pair of Ag atoms 2.62 Å apart, in place of one on a site of Ag. Form D, which is 0.70 eV higher, is a pair of Ag atoms 2.54 Å apart, in place of one on a site of Ag.", "The limiting hop is nearly flat, with its middle a little below its ends, so the barrier is the interstitial's own energy at those, above the lowest point of the path.", "In the potential the limiting hop only rises, with no saddle, so its top is the interstitial at its upper end.", "The supercell's net moment is 0.0 μB with the interstitial at rest, and 0.0 at the saddle. Each was started from one pattern of spins, and other states of the spins or orbitals, which weren't searched, could shift the barrier.", "On the potential's interstitial and saddle, r²SCAN found forces of 0.05 eV/Å (rms). Relaxing them in r²SCAN moved atoms by up to 0.07 Å. That took 1 step for the interstitial and 1 step for the saddle.", "Of 19 candidate hops, the potential has a finished band for 6. The search dropped 10 of the 19 beforehand, for lying over about 5 eV halfway or for sliding to another resting place. With no correction for the cell's size, it has the limiting hop's top at 0.02 eV. The lowest hops that this calculation left to the potential are one from form C to form A, in which the interstitial only turns in place, 2 atoms moving by 1.03 and 0.95 Å, with its top at 0.01 eV; one from form B to form B, in which 3 atoms move together, by 1.02, 0.84 and 0.84 Å, at 0.06 eV. Those with no finished band include one from form C to form B, of 0.96 Å, whose roughly relaxed middle lies at 0.07 eV.", "No barrier is given for all three directions, since the search in the learned potential found no path in all three directions among the hops of up to 6.3 Å that it screened. It dropped 10 of those, for lying over about 5 eV halfway or for sliding to another resting place. Longer hops, and paths by way of any but the lowest few resting places, weren't tried.", "To the potential this lattice is squeezed, with a mean pressure of 2.1 GPa, which can shift its own values. PET-OMat learned the oxides and fluorides of Ni with a Hubbard U. PET-OMat takes no spins as input, and learned mostly from parallel ones.", "In the supercell the potential has 0.02 eV for the saddle that limits its own easiest path, and on the same structures, with no atom moved, a second potential, MACE-MPA-0, has −0.04 eV.", "The remaining notes are on the crystal's structure and ground state.", "Without a U, the gap in r²SCAN of a compound with moments on an open d shell can be several times too narrow."]}, "run_times": {"this_property": ["The learned potential PET-OMat, relaxations and nudged elastic bands for an interstitial's hops, then single points of the smaller cell in MACE-MPA-0 (73 atoms, at least 6 paths, minima and saddles relaxed again with 289 atoms): 4.4 min on 16 vCPUs (AMD EPYC).", "The learned potential PET-OMat, finite-difference Hessian to precondition DFT's steps, 7 runs (73 atoms): 35 to 52 s each on 4 vCPUs, summing to 4.8 min.", "r²SCAN single point, 14 runs (73 atoms, 4 k-points, spin-polarised, charged cell): 55 to 73 s each on 16 vCPUs (AMD EPYC), summing to 15 min.", "Together these used 5.6 vCPU-hours."]}}